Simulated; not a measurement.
{"formula": "Ca2Ir3Ge5", "space_group": "Ibam", "property": "plasma frequency and Fermi velocity", "method": {"name": "r²SCAN", "program": "The DFT code and BoltzTraP2 26.3.1", "known_error": "In our tests on 28 metals, its plasma frequencies missed the measured ones by 13% in the median and were mostly too high, most of all in the magnets Fe and FeSn, at 1.7 and 2.6 times the measured."}, "notes": ["BoltzTraP2 interpolated the bands from 1976 irreducible k-points. The sums over the Fermi surface are at 300 K, without spin–orbit coupling. The plasma frequency is Drude's, unscreened. All electrons are taken to have one mean free path λ, which isn't calculated. Correlations that make electrons heavier are left out."], "values": {"plasma_frequency_eV": 2.72, "rms_fermi_velocity_1e5_m_per_s": 3.95, "resistivity_times_mean_free_path_1e-16_ohm_m2": 27.9, "lowest_plasma_frequency_eV": 2.59, "highest_plasma_frequency_eV": 2.94, "resistivity_times_mean_free_path_along_best_axis_1e-16_ohm_m2": 24.3, "resistivity_times_mean_free_path_along_worst_axis_1e-16_ohm_m2": 30.6}, "structure": {"cell": {"a": 10.086, "b": 12.151, "c": 5.906}, "sites": [["Ca", "8j", 0.229, 0.3635, 0], ["Ir", "4a", 0, 0, 0.25], ["Ir", "8j", 0.1042, 0.6424, 0], ["Ge", "4b", 0.5, 0, 0.25], ["Ge", "8g", 0, 0.2182, 0.25], ["Ge", "8j", 0.1658, 0.0958, 0]], "relaxed_in": "r²SCAN", "starting_structure": "a calculated one from the Alexandria database"}, "ground_state": {"method": "r²SCAN", "program": "dft", "energy_above_hull_meV_per_atom": 3, "magnetic_order": "none"}, "notes_on_the_results": {"notes": ["The plasma frequency is 2.94 eV along c, 2.61 along a and 2.59 along b, with a root mean square of 2.72. On their own k-mesh, these sums have 0.33 states per eV and atom at the Fermi level.", "The resistivity times λ is 24.3 × 10⁻¹⁶ Ω m² along c, 29.7 along b and 30.6 along a, with a harmonic mean of 27.9."]}, "run_times": {"this_property": ["r²SCAN single point with band energies, 10 runs (20 atoms, 144 k-points): from 28 s (bands at 106 k-points) to 4.6 min (bands at 698 k-points) on 16 vCPUs, summing to 18 min.", "BoltzTraP2, band interpolation and Boltzmann transport, 5 runs (20 atoms, 8 bands): from 3 s (51 irreducible k-points) to 27 s (1,976 irreducible k-points) on 4 vCPUs (AMD EPYC), summing to 41 s.", "Together these used 4.8 vCPU-hours."]}}